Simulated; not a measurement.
{"formula": "Rb4CuAgAs2", "space_group": "C2/m", "property": "relaxed structure and formation energy", "method": {"name": "r²SCAN+rVV10", "program": "dft"}, "notes": ["A learned potential took the relaxation's first steps, and DFT finished it. No distortion of lower symmetry was looked for, except any that an order of spins or orbitals brings, so the crystal may be unstable against one.", "The hull is built from a list of measured and predicted phases of these elements, in the same method. Most of those were relaxed by a learned potential and then loosely by DFT, which in a few left the potential's cell as it was.", "In our tests the cohesive energies of 22 transition metals missed by 0.4 eV per atom on average, and a compound carries its elements' errors in proportion.", "The formation energy is relative to bcc Rb, fcc Cu, fcc Ag and grey As.", "Our list of phases has no other structure of this formula, so none was compared.", "The gap in r²SCAN+rVV10 is typically 20 to 30% too narrow, by our tests."], "values": {"formation_energy_eV_per_atom": -0.438, "energy_above_hull_meV_per_atom": 1, "cohesive_energy_eV_per_atom": 2.53, "band_gap_eV": 1.39, "gap_is_direct": true, "least_direct_gap_eV": 1.39, "density_g_per_cm3": 4.43, "volume_Å3_per_atom": 31.1, "magnetic_order": "none", "dimensions_of_bonding": 3, "is_polar": false, "nearest_neighbours_Å": {"Cu–As": 2.33, "Ag–As": 2.53, "Rb–As": 3.53}, "neighbours": {"Rb": "4 As at 3.53 to 3.69 Å, 1 Rb at 3.54 Å, 1 Ag at 3.60 Å and 1 Cu at 3.68 Å [RbAs₄, with angles of 89 to 132°]", "Cu": "2 As at 2.33 Å (180° apart) and 2 Ag at 3.04 Å", "Ag": "2 As at 2.53 Å (180° apart) and 2 Cu at 3.04 Å", "As": "1 Cu at 2.33 Å, 1 Ag at 2.53 Å (Cu–As–Ag 77°) and 8 Rb at 3.53 to 3.69 Å"}, "lowest_mixture_of_other_formulas": [{"formula": "Rb2AgAs", "space_group": "Cmcm", "share_of_atoms": 0.5, "formation_energy_eV_per_atom": -0.463, "structure_is_by_analogy": true}, {"formula": "Rb2CuAs", "space_group": "Cmcm", "share_of_atoms": 0.5, "formation_energy_eV_per_atom": -0.414, "structure_is_by_analogy": true}], "energy_above_that_mixture_meV_per_atom": 1}, "structure": {"cell": {"a": 7.852, "b": 10.428, "c": 6.079, "beta": 91.76}, "sites": [["Rb", "8j", 0.144, 0.3305, 0.251], ["Cu", "2a", 0, 0, 0], ["Ag", "2c", 0, 0, 0.5], ["As", "4i", 0.2406, 0, 0.2333]], "relaxed_in": "r²SCAN+rVV10", "before_relaxation": {"source": "a calculated one from the Open Quantum Materials Database", "space_group": "C2/m", "cell": {"a": 7.953, "b": 10.654, "c": 6.269, "beta": 91.5}, "sites": [["Rb", "8j", 0.1493, 0.3302, 0.249], ["Cu", "2a", 0, 0, 0], ["Ag", "2c", 0, 0, 0.5], ["As", "4i", 0.239, 0, 0.2332]]}}, "notes_on_the_results": {"notes": ["No moments survive from a start with parallel spins.", "The band gap is direct, at Γ."], "on_the_method": {"known_error": "On compounds with a large volume per atom in our tests, it missed measured formation enthalpies by 0.06 eV per atom and volumes by 1.7% on average. Its competing phases and elements may have used any of our builds. Put on one zero, their energies agreed within 0.13 meV per atom in nine of ten, but about one magnetic run in fifty ended in another state."}}, "run_times": {"relaxation_and_ground_state": ["The learned potential PET-MAD, first guess at the structure, which DFT may not use (8 atoms): 9 s on 4 vCPUs (Intel Xeon).", "r²SCAN+rVV10 single point, 2 runs (8 atoms): 10 s (36 k-points, spin-polarised) and 18 s (150 k-points) on 4 vCPUs.", "r²SCAN+rVV10 relaxation (8 atoms, 36 k-points, 5 steps): 7 s on 4 vCPUs (AMD EPYC).", "r²SCAN+rVV10 single point with band energies (8 atoms, 36 k-points, bands at 100 k-points): 7 s on 16 vCPUs (Intel Xeon).", "r²SCAN+rVV10 single point with band energies, 2 runs (8 atoms, 36 k-points): 8 s (bands at 10 k-points) and 10 s (bands at 5 k-points) on 4 vCPUs (Intel Xeon).", "Together these used 6.0 vCPU-minutes."]}}